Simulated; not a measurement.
{"material": "C2/m CuAl(11-2) on P6/mmm TiB₂(10-11)", "family": "joints between two conductors", "design": {"substrate": "TiB2", "film": "CuAl", "fit": 1}, "method": "One abrupt interface between two stoichiometric slabs in vacuum, at 0 K, with the film strained to the substrate. Indices are on the axes of each space group's standard setting. Each crystal was relaxed beforehand in r²SCAN+rVV10 in VASP. The learned potential PET-MAD ranked its faces and endings, and with D3 chose the arrangement, and but for magnetic metals and some other magnets set the film's thinning and inner displacements and each slab's far face, which DFT holds as they are. r²SCAN+rVV10 in our DFT code (PAW, 480 eV, dipole correction) relaxed up to 6 Å on each side of the interface, and the same atoms of each slab alone, for up to three pairs of endings. The values are those of the pair with the highest work of separation less the cost of its two cuts, which is the potential's less what the bare slabs gain in DFT.", "check_against_measurements": {"summary": "The works were compared with published values for 30 pairs. The 6 pairs of solid elements, whose values rest on estimated surface energies, were 0.27 J/m² off (root mean square), but the 24 of a metal on a carbide, nitride or boride, mostly measured as liquid drops and then raised by 28% (the median by which the solid metals' calculated surface energies exceed their liquids' measured surface tensions), were 1.3 J/m² too high on average, and their differences hardly beat predicting none (1.15 against 1.26 J/m²). The work functions of 41 faces, nearly all of elements, were 0.31 eV off, and 0.11 eV too low on average. Works between other compounds, and the distance, are unchecked. About a fifth of the library was added after this comparison: most of its magnets, ordered alloys and semimetals, every crystal of over 24 atoms, and those with Pr, Nd or a noble gas.", "properties": {"work of separation": {"bar": "missed, with an error in a change of 1.18 J/m², against a bar of 0.45 and 1.44 for predicting no change", "least_change_taken_as_resolved": "1.45 J/m²"}, "contact potential": {"bar": "missed, with an error in a change of 0.41 eV, against a bar of 0.30 and 0.82 for predicting no change", "least_change_taken_as_resolved": "0.45 eV"}}}, "warnings": ["Nothing tests how far the two crystals would react in time, or whether this interface could be grown. Other faces, endings or oxygen contents can give very different values."], "substrate": {"formula": "TiB2", "space_group": "P6/mmm", "lattice_lengths_A": [3.026, 3.026, 3.219], "face": "(10-11)", "cells_in_the_ending": 1, "outer_planes_before_relaxing": "B, Ti at 0.3 Å, B at 0.7 Å, B at 2.0 Å", "on_the_relaxed_bare_face": "each element's outermost atom lies at a depth of 0.0 Å for B and 0.3 Å for Ti", "bare_work_function_eV": 4.59}, "film": {"formula": "CuAl", "space_group": "C2/m", "lattice_lengths_A": [11.932, 4.062, 6.834], "face": "(11-2)", "cells_in_the_ending": 1, "outer_planes_before_relaxing": "Cu, CuAl at 0.6 Å, CuAl₂ at 1.1 Å, CuAl at 1.5 Å", "on_the_relaxed_bare_face": "each element's outermost atom lies at a depth of 0.0 Å for Cu and 0.6 Å for Al", "note": "The lattice lengths are the unstrained crystal's, and the bare levels the strained film's.", "bare_work_function_eV": 4.35}, "fit": "1 cell of CuAl(11-2) on 4 of TiB₂(10-11), with [1-10] along [1-210], in 50.3 Å² and 122 atoms; the film is strained by −2.7% and −4.0% in the plane and +2.6% along its normal", "values": {"work_of_separation_J_per_m2": 3.24, "shortest_distance_across_A": 2.0, "contact_potential_eV": -0.25}, "standard_errors": {"work_of_separation_J_per_m2": 0.02, "contact_potential_eV": 0.03, "shortest_distance_across_A": 0.03}, "definitions": {"work_of_separation_J_per_m2": "The energy to part the interface into two relaxed slabs, with the film still strained.", "shortest_distance_across_A": "The shortest distance between an atom of the substrate and one of the film.", "contact_potential_eV": "The film's work function less the substrate's, on the bare faces that join.", "standard_errors": "Rough allowances for tied endings, a field in a slab, charge in r²SCAN's bands or a semimetal's gap on the k-mesh. They aren't statistical, and leave out the method's own error."}, "search": ["the learned potential PET-MAD, with D3's dispersion, relaxed 48 placings of 3 pairs of endings, and has a work of separation of 3.66 J/m² for this one", "TiB₂ ends, before relaxing and in one cell of its face, in B, Ti at 0.3 Å, B at 0.7 Å, B at 2.0 Å", "CuAl ends, before relaxing and in one cell of its face, in Cu, CuAl at 0.6 Å, CuAl₂ at 1.1 Å, CuAl at 1.5 Å"], "other_endings": ["in the same DFT with CuAl ending in CuAl, CuAl₂ at 0.6 Å, CuAl at 0.9 Å, CuAl at 1.4 Å, which ranks 0.04 J/m² behind: contact potential −0.20 eV and work of separation 3.19 J/m², with a bare work function of 4.40 eV for CuAl and Cu–B nearest across (its joined cell's furthest atom, of Al, moved 0.58 Å)", "in the same DFT with CuAl ending in Cu, Cu at 0.6 Å, CuAl at 1.1 Å, CuAl₂ at 1.7 Å, which ranks 0.22 J/m² behind: contact potential −0.36 eV and work of separation 3.17 J/m², with a bare work function of 4.23 eV for CuAl and Cu–B nearest across (its joined cell's furthest atom, of Cu, moved 1.10 Å)", "another pair of endings ties with the first, in this ranking or in the potential's alone, so its values could have come first"], "bonding": "shortest distance across 2.00 Å (Cu–B, the film's atom first); contacts within 1.17 times their covalent radii and 0.7 Å of both atoms' shortest: Cu–B 15.9 per nm² at 2.00–2.26 Å, Al–B 6.0 per nm² at 2.34–2.36 Å, Al–Ti 15.9 per nm² at 2.60–3.01 Å, Cu–Ti 4.0 per nm² at 2.67–3.20 Å", "structure": {"cell_A": [[-6.053, 0.0, 0.0], [0.0, -8.302, 0.0], [0.0, 0.0, 38.4]], "symbols": "B Ti B B Ti B B Ti B B Ti B B Ti B B Ti B B Ti B B Ti B B Ti B B Ti B B Ti B B Ti B B Ti B B Ti B B Ti B B Ti B B Ti B B Ti B B Ti B B Ti B B Ti B B Ti B B Ti B B Ti B Cu Al Al Cu Al Cu Al Al Cu Cu Cu Al Al Cu Al Cu Al Al Cu Cu Cu Al Al Cu Al Cu Al Al Cu Cu Cu Al Al Cu Al Cu Al Al Cu Cu Cu Al Al Cu Al Cu Al Al Cu Cu", "substrate_atoms": 72, "positions_from_the_learned_potential_A": [[-4.54, -2.38, 7.2], [-3.03, -4.08, 7.5], [-3.02, -1.76, 7.66], [-3.03, -0.67, 9.14], [-4.54, -2.46, 9.5], [-4.54, -0.11, 9.81], [-3.03, -3.17, 11.18], [-3.03, -0.81, 11.51], [-4.54, -2.61, 11.84], [-4.54, -1.51, 13.2], [-3.03, -3.31, 13.53], [-3.03, -0.96, 13.87], [-4.53, -4.0, 15.23], [-4.54, -1.65, 15.56], [-3.03, -3.44, 15.9], [-3.04, -2.36, 17.35], [-4.54, -4.14, 17.61], [-4.56, -1.76, 17.92], [-1.51, -2.38, 7.2], [-6.05, -4.08, 7.5], [-6.05, -1.76, 7.66], [-6.05, -0.67, 9.14], [-1.51, -2.46, 9.5], [-1.51, -0.11, 9.81], [-6.05, -3.17, 11.18], [-6.05, -0.81, 11.51], [-1.51, -2.61, 11.84], [-1.51, -1.51, 13.2], [-6.05, -3.31, 13.53], [-0.0, -0.96, 13.87], [-1.51, -4.0, 15.22], [-1.52, -1.65, 15.58], [-6.05, -3.44, 15.88], [-0.0, -2.31, 17.22], [-1.48, -4.17, 17.52], [-1.53, -1.75, 17.94], [-3.02, -6.54, 7.2], [-1.51, -8.23, 7.5], [-1.51, -5.91, 7.66], [-1.51, -4.82, 9.14], [-3.03, -6.62, 9.5], [-3.03, -4.26, 9.81], [-1.51, -7.32, 11.18], [-1.51, -4.96, 11.51], [-3.03, -6.76, 11.84], [-3.03, -5.66, 13.2], [-1.51, -7.46, 13.53], [-1.51, -5.1, 13.86], [-3.02, -8.16, 15.22], [-3.02, -5.81, 15.53], [-1.51, -7.61, 15.9], [-1.51, -6.48, 17.25], [-3.04, -8.29, 17.54], [-3.03, -5.88, 17.78], [-6.05, -6.54, 7.2], [-4.54, -8.23, 7.5], [-4.54, -5.91, 7.66], [-4.54, -4.82, 9.14], [-6.05, -6.62, 9.5], [-0.0, -4.26, 9.81], [-4.54, -7.32, 11.18], [-4.54, -4.96, 11.51], [-6.05, -6.76, 11.84], [-0.0, -5.66, 13.2], [-4.54, -7.46, 13.53], [-4.54, -5.1, 13.87], [-0.0, -8.16, 15.23], [-0.0, -5.8, 15.55], [-4.55, -7.61, 15.87], [-4.54, -6.46, 17.16], [-6.05, -8.29, 17.63], [-6.05, -5.91, 17.9], [-5.68, -6.34, 31.2], [-5.06, -0.34, 30.88], [-5.58, -3.99, 30.83], [-0.93, -1.87, 30.68], [-1.49, -7.7, 30.84], [-1.66, -5.25, 30.42], [-2.96, -3.23, 30.32], [-3.72, -6.47, 29.91], [-2.98, -0.81, 29.75], [-4.92, -2.21, 29.29], [-0.85, -3.5, 28.71], [-0.1, -6.02, 28.67], [-0.83, -1.05, 28.32], [-2.17, -7.31, 28.15], [-2.57, -4.88, 28.01], [-2.96, -2.45, 27.78], [-4.29, -0.37, 27.72], [-5.03, -3.8, 27.28], [-4.25, -6.25, 27.2], [-0.16, -7.63, 26.68], [-2.11, -0.67, 26.16], [-1.37, -3.13, 26.12], [-2.1, -6.54, 25.72], [-3.44, -4.49, 25.57], [-3.82, -2.05, 25.41], [-4.21, -7.9, 25.25], [-5.55, -5.86, 25.11], [-0.22, -0.96, 24.7], [-5.53, -3.42, 24.67], [-1.42, -4.76, 24.12], [-3.38, -6.13, 23.61], [-2.61, -0.32, 23.6], [-3.36, -3.69, 23.12], [-4.71, -1.67, 23.04], [-4.99, -7.58, 22.79], [-5.49, -5.11, 22.63], [-0.76, -3.06, 22.38], [-1.47, -6.46, 22.2], [-0.74, -0.64, 22.18], [-2.77, -1.82, 21.6], [-4.63, -3.29, 21.0], [-3.7, -5.62, 21.09], [-4.47, -0.79, 20.06], [-5.98, -7.24, 20.63], [-0.11, -4.85, 19.98], [-0.14, -2.5, 19.33], [-1.69, -0.5, 19.9], [-2.63, -3.14, 19.6], [-1.91, -6.38, 19.46], [-4.37, -6.67, 19.14]], "relaxed_positions_A": [[-4.54, -2.38, 7.2], [-3.03, -4.08, 7.5], [-3.02, -1.76, 7.66], [-3.03, -0.67, 9.14], [-4.54, -2.46, 9.5], [-4.54, -0.11, 9.81], [-3.03, -3.17, 11.18], [-3.03, -0.81, 11.51], [-4.54, -2.61, 11.84], [-4.54, -1.51, 13.2], [-3.03, -3.31, 13.54], [-3.02, -0.96, 13.87], [-4.53, -4.01, 15.24], [-4.54, -1.66, 15.57], [-3.02, -3.45, 15.91], [-3.03, -2.37, 17.36], [-4.54, -4.16, 17.59], [-4.55, -1.77, 17.92], [-1.51, -2.38, 7.2], [-6.05, -4.08, 7.5], [-6.05, -1.76, 7.66], [-6.05, -0.67, 9.14], [-1.51, -2.46, 9.5], [-1.51, -0.11, 9.81], [-6.05, -3.17, 11.18], [-6.05, -0.81, 11.51], [-1.51, -2.61, 11.84], [-1.51, -1.51, 13.2], [-6.05, -3.31, 13.54], [-0.0, -0.96, 13.87], [-1.51, -4.01, 15.23], [-1.51, -1.66, 15.59], [-6.05, -3.45, 15.89], [0.0, -2.34, 17.24], [-1.49, -4.17, 17.53], [-1.52, -1.77, 17.94], [-3.02, -6.54, 7.2], [-1.51, -8.23, 7.5], [-1.51, -5.91, 7.66], [-1.51, -4.82, 9.14], [-3.03, -6.62, 9.5], [-3.03, -4.26, 9.81], [-1.51, -7.32, 11.18], [-1.51, -4.96, 11.51], [-3.03, -6.76, 11.84], [-3.03, -5.66, 13.2], [-1.51, -7.47, 13.54], [-1.51, -5.1, 13.86], [-3.02, -8.17, 15.24], [-3.02, -5.81, 15.55], [-1.51, -7.61, 15.91], [-1.51, -6.49, 17.28], [-3.03, -8.31, 17.55], [-3.03, -5.89, 17.81], [-6.05, -6.54, 7.2], [-4.54, -8.23, 7.5], [-4.54, -5.91, 7.66], [-4.54, -4.82, 9.14], [-6.05, -6.62, 9.5], [-0.0, -4.26, 9.81], [-4.54, -7.32, 11.18], [-4.54, -4.96, 11.51], [-6.05, -6.76, 11.84], [0.0, -5.66, 13.2], [-4.54, -7.46, 13.53], [-4.54, -5.1, 13.86], [-0.0, -8.17, 15.24], [-0.0, -5.81, 15.57], [-4.55, -7.61, 15.89], [-4.54, -6.47, 17.19], [-6.04, -8.31, 17.65], [-6.04, -5.9, 17.91], [-5.72, -6.27, 31.31], [-5.1, -0.27, 30.99], [-5.61, -3.92, 30.94], [-0.97, -1.79, 30.79], [-1.53, -7.63, 30.95], [-1.7, -5.18, 30.53], [-3.0, -3.16, 30.43], [-3.75, -6.39, 30.02], [-3.01, -0.73, 29.86], [-4.95, -2.14, 29.4], [-0.88, -3.43, 28.82], [-0.14, -5.95, 28.78], [-0.87, -0.98, 28.43], [-2.21, -7.24, 28.26], [-2.6, -4.8, 28.12], [-3.0, -2.37, 27.89], [-4.33, -0.3, 27.83], [-5.07, -3.73, 27.39], [-4.29, -6.18, 27.31], [-0.2, -7.55, 26.79], [-2.15, -0.6, 26.27], [-1.41, -3.06, 26.23], [-2.14, -6.47, 25.83], [-3.48, -4.42, 25.68], [-3.86, -1.97, 25.52], [-4.25, -7.83, 25.36], [-5.59, -5.78, 25.22], [-0.26, -0.88, 24.81], [-5.57, -3.35, 24.78], [-1.46, -4.68, 24.21], [-3.38, -6.09, 23.67], [-2.66, -0.27, 23.67], [-3.39, -3.64, 23.2], [-4.74, -1.64, 23.09], [-5.04, -7.52, 22.89], [-5.52, -5.03, 22.76], [-0.76, -3.0, 22.42], [-1.48, -6.4, 22.24], [-0.79, -0.58, 22.29], [-2.79, -1.8, 21.66], [-4.65, -3.27, 21.07], [-3.77, -5.63, 21.16], [-4.48, -0.8, 20.07], [-5.98, -7.26, 20.68], [-0.1, -4.85, 20.0], [-0.1, -2.52, 19.31], [-1.64, -0.55, 19.94], [-2.66, -3.19, 19.64], [-1.92, -6.39, 19.5], [-4.38, -6.69, 19.18]], "largest_force_eV_per_A": 0.021}, "run_times": ["structure search with the learned potential PET-MAD and D3 (122 atoms): 227 s on 16 vCPUs (AMD EPYC).", "r²SCAN+rVV10 relaxation of a slab in our DFT code, 7 runs (50 to 122 atoms): 37 to 354 s each on 16 vCPUs (Intel Xeon).", "r²SCAN+rVV10 single point of a slab in our DFT code, 7 runs (50 to 122 atoms): 19 to 361 s each on 16 vCPUs (AMD EPYC, Intel Xeon)."]}